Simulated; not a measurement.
{"formula": "CuFeRhS4", "space_group": "P4_122", "property": "relaxed structure and formation energy", "method": {"name": "r²SCAN", "program": "dft", "known_error": "On compounds other than oxides and halides in our tests, it missed measured formation enthalpies by 0.06 eV per atom and volumes by 1.6% on average. Its competing phases and elements may have used any of our builds. Put on one zero, their energies agreed within 0.13 meV per atom in nine of ten, but about one magnetic run in fifty ended in another state."}, "notes": ["A learned potential took the relaxation's first steps, and DFT finished it. No distortion of lower symmetry was looked for, except any that an order of spins or orbitals brings, so the crystal may be unstable against one.", "The hull is built from a list of measured and predicted phases of these elements, in the same method. Most of those were relaxed by a learned potential and then loosely by DFT, which in a few left the potential's cell as it was.", "In our tests the cohesive energies of 22 transition metals missed by 0.4 eV per atom on average, and a compound carries its elements' errors in proportion.", "A label such as S1 counts that element's sites, in the structure's order.", "Our list of phases has no other structure of this formula, so none was compared.", "r²SCAN's large moments can open a gap in a chalcogenide or pnictide of Fe, Co or Ni that is really a metal, as FeSe is, though a real gap may also be over twice as wide.", "r²SCAN can choose the wrong magnetic order, or give one to a crystal that really has none."], "values": {"formation_energy_eV_per_atom": -0.523, "energy_above_hull_meV_per_atom": 31, "cohesive_energy_eV_per_atom": 4.21, "band_gap_eV": 0.11, "gap_is_direct": false, "least_direct_gap_eV": 0.26, "density_g_per_cm3": 5.08, "volume_Å3_per_atom": 16.36, "magnetic_order": "antiferromagnetic", "kind_of_order_is_decided_in_this_method": true, "net_moment_μB_per_formula_unit": 0.0, "dimensions_of_bonding": 3, "is_polar": false, "nearest_neighbours_Å": {"Cu–S": 2.26, "Fe–S": 2.31, "Rh–S": 2.36}, "neighbours": {"Cu": "4 S at 2.26 Å [CuS₄ tetrahedron]", "Fe": "6 S (4 at 2.31 and 2 at 2.33 Å) [FeS₆ octahedron, angles 85 to 94°]", "Rh": "6 S (2 at 2.36 and 4 at 2.37 Å) [RhS₆ octahedron, angles 84 to 96°]", "S1": "1 Cu at 2.26 Å, 2 Fe at 2.31 and 2.33 Å and 1 Rh at 2.37 Å", "S2": "1 Cu at 2.26 Å, 1 Fe at 2.31 Å and 2 Rh at 2.36 and 2.37 Å"}, "shortest_distances_of_other_pairs_Å": {"Fe–Fe": 3.42, "Fe–Rh": 3.42, "Rh–Rh": 3.48, "Cu–Rh": 4.0}, "lowest_mixture_of_other_formulas": [{"formula": "CuRh2S4", "space_group": "Fd-3m", "share_of_atoms": 0.5, "formation_energy_eV_per_atom": -0.576, "structure_is_from": "the Materials Project"}, {"formula": "CuFeS2", "space_group": "I-42d", "share_of_atoms": 0.286, "formation_energy_eV_per_atom": -0.539, "structure_is_from": "the Materials Project"}, {"formula": "FeS2", "space_group": "Pnnm", "share_of_atoms": 0.214, "formation_energy_eV_per_atom": -0.518, "structure_is_from": "the Materials Project"}], "energy_above_that_mixture_meV_per_atom": 31}, "structure": {"cell": {"a": 6.868, "c": 9.714}, "sites": [["Cu", "4c", 0.2533, 0.2533, 0.375], ["Fe", "4a", 0, 0.2478, 0], ["Rh", "4b", 0.5, 0.2434, 0], ["S", "8d", 0.0126, 0.2439, 0.7625], ["S", "8d", 0.246, 0.476, 0.9928]], "relaxed_in": "r²SCAN", "before_relaxation": {"source": "a calculated one from the Open Quantum Materials Database", "space_group": "P4_122", "cell": {"a": 6.867, "c": 9.625}, "sites": [["Cu", "4c", 0.261, 0.261, 0.375], ["Fe", "4a", 0, 0.2279, 0], ["Rh", "4b", 0.5, 0.2355, 0], ["S", "8d", 0.0075, 0.2434, 0.7615], ["S", "8d", 0.2407, 0.4637, 0.9943]]}}, "notes_on_the_results": {"notes": ["Through its 4 S, Cu shares corners with 6 Fe and 6 Rh. Through its 6 S, Fe shares edges with 2 Fe and 4 Rh, and corners with 6 Cu. Through its 6 S, Rh shares edges with 4 Fe and 2 Rh, and corners with 6 Cu.", "The formation energy is relative to fcc Cu, ferromagnetic bcc Fe, fcc Rh and orthorhombic S₈.", "The FeS₂ in the mixture lies 11 meV per atom below its usual form, which is in space group Pa-3 (COD 7700358).", "The band gap is indirect, from Γ to M. The least direct gap lies at a point near k = (0.5, 0.43, 0.01). Here k is in the reciprocal axes of the conventional cell."]}, "run_times": {"relaxation_and_ground_state": ["The learned potential PET-OMat, first guess at the structure, which DFT may not use (28 atoms): 7 s on 4 vCPUs (AMD EPYC).", "r²SCAN single point, 3 runs (28 atoms, 36 k-points): from 25 s (light settings) to 83 s (spin-polarised) on 4 vCPUs (Intel Xeon), summing to 2.9 min.", "r²SCAN single point, 19 runs (spin-polarised): from 22 s (28 atoms, 54 k-points, light settings) to 3.3 min (28 atoms, 192 k-points) on 16 vCPUs (Intel Xeon), summing to 22 min.", "r²SCAN relaxation, 5 runs (28 atoms, spin-polarised): from 47 s (36 k-points, 5 steps) to 3.7 min (72 k-points, 9 steps) on 16 vCPUs (Intel Xeon), summing to 11 min.", "r²SCAN single point with band energies, 4 runs (28 atoms, 96 k-points, spin-polarised): from 70 s (bands at 7 k-points) to 2.3 min (bands at 63 k-points) on 16 vCPUs (Intel Xeon), summing to 6.2 min.", "Together these used 11 vCPU-hours."]}}